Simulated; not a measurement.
{"formula": "ScHf3P4", "space_group": "P2/c", "property": "electric field gradients and quadrupole couplings", "method": {"name": "r²SCAN", "program": "dft", "known_error": "In our tests on 74 crystals, 83 quadrupole couplings of various elements lay typically 10% from the measured ones, and within 25% four times in five, though small ones can be far off."}, "notes": ["The gradients are for atoms at rest. Vzz is the tensor's principal value of largest size. A coupling is the size of eQVzz/h, for the isotope's tabulated quadrupole moment Q (Stone, IAEA, INDC(NDS)-0833, 2021). A site's number counts its element's sites in the structure's order.", "Spin–orbit coupling is left out, which can move the gradients at and beside Hf. In our tests it moved some heavy elements' by next to nothing, and Bi's in Bi₂Se₃ by over half."], "caution": "Some of these results are doubtful; see the notes after them.", "structure": {"cell": {"a": 6.421, "b": 7.414, "c": 6.411, "beta": 109.35}, "sites": [["Sc", "2e", 0, 0.125, 0.25], ["Hf", "2e", 0, 0.624, 0.25], ["Hf", "2f", 0.5, 0.3762, 0.25], ["Hf", "2f", 0.5, 0.8736, 0.25], ["P", "4g", 0.2511, 0.1256, 0.0007], ["P", "4g", 0.2505, 0.3751, 0.4998]], "relaxed_in": "r²SCAN", "starting_structure": "a calculated one from the Alexandria database"}, "values": {"sites": {"Sc": {"Vzz_1e21_V_per_m2": -0.26, "asymmetry": 0.23, "Vzz_axis": "at 23° to its shortest bond (to P)", "isotope": "45Sc", "quadrupole_coupling_size_MHz": 1.4, "highest_NQR_line_MHz": 0.298}, "Hf1": {"Vzz_1e21_V_per_m2": 1.8, "asymmetry": 0.59, "isotope": "177Hf", "quadrupole_coupling_size_MHz": 147, "highest_NQR_line_MHz": 30.3}, "Hf2": {"Vzz_1e21_V_per_m2": 2.84, "asymmetry": 0.12, "isotope": "177Hf", "quadrupole_coupling_size_MHz": 231, "highest_NQR_line_MHz": 49.5}, "Hf3": {"Vzz_1e21_V_per_m2": -3.74, "asymmetry": 0.65, "isotope": "177Hf", "quadrupole_coupling_size_MHz": 305, "highest_NQR_line_MHz": 62.4}, "P1": {"Vzz_1e21_V_per_m2": 0.3, "asymmetry": 0.9}, "P2": {"Vzz_1e21_V_per_m2": null}}}, "ground_state": {"method": "r²SCAN", "program": "dft", "energy_above_hull_meV_per_atom": 36, "magnetic_order": "none"}, "notes_on_the_results": {"notes": ["In 10²¹ V/m², Vzz comes out as −0.14 (asymmetry 0.50) at P2. That isn't given as a value, since it changes much with the k-points.", "At Hf1, Hf2, Hf3 and P1, a coarser mesh of k-points may change the gradient by up to a quarter, or by 0.04 × 10²¹ V/m² where it is small.", "Where the asymmetry is near 1, Vzz's sign and axis say little."]}, "run_times": {"this_property": ["r²SCAN single point with electric field gradients, 2 runs (16 atoms): 24 s (300 k-points) and 41 s (672 k-points) on 16 vCPUs (AMD EPYC)."]}}